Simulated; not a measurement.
{"formula": "Co6GeB2", "space_group": "Immm", "property": "magnetocrystalline anisotropy and orbital moments", "method": {"name": "r²SCAN with spin–orbit coupling, in the projected form, by second variation, summed by tetrahedra, without the spins' canting", "program": "dft", "known_error": "On 20 ferromagnetic metals in our tests, given their measured structures and orders, it had the measured easy direction for 16 and the anisotropy constant within a factor of two for 10, but another order can reverse its sign. r²SCAN has no unique form for spins that can tilt. On 60 random magnets with small cells, in the DFT code but with smearing, older PAW data and coarser k-meshes, the spin–orbit part in its multicollinear form, which we trust less, differed from the projected form's by a median of 21%, and had the other sign for 6."}, "notes": ["The anisotropy field is 2K/M, the magnetic hardness is √(K/μ₀M²), and the bound on the energy product is for a coercivity as large as that field.", "The anisotropy is for 0 K, and includes the dipolar energy. We haven't tested the orbital moments against measurements.", "An element's sites are numbered as they come in the structure.", "The remaining notes are on the crystal's structure and ground state.", "r²SCAN puts the magnetic metals Cr, Fe and Co too low in energy beside many of their compounds, so one that has been made can seem unstable, most of all where that element is among its competing phases.", "r²SCAN can give a metal moments that are too large, or that the real one lacks, and can choose the wrong order."], "structure": {"cell": {"a": 6.674, "b": 6.845, "c": 7.577}, "sites": [["Co", "8l", 0, 0.2045, 0.239], ["Co", "8m", 0.304, 0, 0.318], ["Co", "8n", 0.2944, 0.19, 0], ["Ge", "2a", 0, 0, 0], ["Ge", "2c", 0.5, 0.5, 0], ["B", "4g", 0, 0.3555, 0], ["B", "4j", 0.5, 0, 0.1175]], "relaxed_in": "r²SCAN", "starting_structure": "a calculated one from the Alexandria database"}, "values": {"anisotropy_constant_MJ_per_m3": 0.13, "anisotropy_energy_meV_per_magnetic_atom": 0.012, "easy_axis": "c", "hard_axis": "b", "direction_is_clear_of_the_k_point_error": true, "anisotropy_field_T": 0.33, "magnetic_hardness_parameter": 0.41, "bound_on_the_energy_product_kJ_per_m3": 173, "spin_magnetisation_T": 0.99, "orbital_moments_μB": {"spins along c": {"Co1": 0.061, "Co2": 0.049, "Co3": 0.031}, "spins along a": {"Co1": 0.043, "Co2": 0.053, "Co3": 0.049}}}, "ground_state": {"method": "r²SCAN", "program": "dft", "energy_above_hull_meV_per_atom": 64, "magnetic_order": "ferromagnetic"}, "notes_on_the_results": {"notes": ["Spin–orbit coupling is added to the collinear state by second variation. In r²SCAN the spin moments within atomic spheres are Co1 1.37, Co2 1.35, Co3 1.20, Ge1 −0.05, B1 −0.05, B2 −0.04 μB.", "The easiest direction is c. Spins along a cost 0.0118 meV per magnetic atom more, and along b, the hardest, 0.0363. The barrier between the first two is K = 0.131 MJ/m³, to within about 0.032 from the k-points and how they are summed.", "In meV per magnetic atom, the energy along a less that along c is made of +0.0165 from spin–orbit coupling in second variation with smearing, −0.0022 from removing the smearing and −0.0025 from the dipolar fields between the atoms (without a sample's shape). Half the change in each element's spin–orbit energy is Co +0.0228, Ge −0.0063, B +0.0001. That splits what two elements cause together equally between them, and would add up to the first part if second order were exact.", "Orbital moments are means over a site's atoms, projected on orthogonalised (Löwdin) atomic orbitals, in second variation, and positive where parallel to the atom's spin.", "The dipolar part is summed over the spin density of the run without spin–orbit coupling. It leaves out each atom's field on itself, taking an atom to be all the points that lie nearest to it. With touching spheres as the atoms, it would be −0.0023 meV per magnetic atom, in place of −0.0025.", "In its projected form, r²SCAN sees the spin density only along the direction that is being tested, so a tilt of the spins away from that direction has no exchange field. Symmetry lets the spins cant when they lie along some of these directions. The projected form leaves out the energy of that canting, which can exceed the whole anisotropy, and reverse its sign.", "The finest k-mesh has 1,728 points. The directions' energies are summed on it by tetrahedra, which have no smearing but converge more slowly with the k-mesh. The density, the spin and orbital moments and the elements' shares have a Gaussian smearing of 0.1 eV. The PAW data and the cutoff, of 561 eV, are the defaults of the DFT code."]}, "run_times": {"this_property": ["r²SCAN single point (18 atoms, 6×6×6 k-mesh, spin-polarised): 26 s on 8 vCPUs (Intel Xeon).", "NumPy and SciPy, dipolar sum over the spin density: 6 s on 8 vCPUs (Intel Xeon).", "r²SCAN single point with force-theorem magnetic anisotropy, continued from the converged state (18 atoms, 6×6×6 k-mesh, 12×12×12 k-mesh for the non-self-consistent bands, spin-polarised): 5.0 min on 8 vCPUs (Intel Xeon).", "Together these used 44 vCPU-minutes."]}}